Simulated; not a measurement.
{"formula": "CdP2", "space_group": "P4_32_12", "property": "relaxed structure and ground state", "method": {"name": "revPBE+D3", "program": "dft", "in_general": "The crystal is relaxed with density functional theory in a plane-wave PAW code, using revPBE+D3, with spin. That is revPBE, a GGA functional, with the D3(BJ) correction for dispersion forces. DFT starts from a learned potential's guess (PET-MAD or PET-OMat) where that lies near the starting structure, and from the starting structure too where the guess goes far. A few collinear magnetic orders are tried wherever a moment survives, and the relaxation keeps the starting symmetry unless such an order lowers it. All this is at 0 K, for perfectly ordered crystals, without zero-point energy, spin–orbit coupling or a Hubbard U."}, "values": {"volume_Å3_per_atom": 22.5, "density_g_per_cm3": 4.29, "formation_energy_eV_per_atom": -0.036, "band_gap_eV": 1.47, "least_direct_gap_eV": 1.64, "magnetic_order": "none"}, "structure": {"cell": {"a": 5.231, "c": 19.737}, "sites": [["Cd", "8b", 0.1233, 0.349, 0.2035], ["P", "8b", 0.024, 0.0175, 0.6259], ["P", "8b", 0.1921, 0.7179, 0.4347]], "relaxed_in": "revPBE+D3", "starting_structure": "a calculated one from the Materials Project", "before_relaxation": {"space_group": "P4_32_12", "cell": {"a": 5.316, "c": 19.846}, "sites": [["Cd", "8b", 0.127, 0.3465, 0.2016], ["P", "8b", 0.0197, 0.0243, 0.626], ["P", "8b", 0.1925, 0.7142, 0.4345]]}}, "notes_on_the_results": {"notes": ["Relaxed CdP₂: space group P4_32_12, 24 atoms in the primitive cell, 22.50 Å³ per atom, 4.29 g/cm³", "Neighbours: Cd has 4 P at 2.51 to 2.58 Å [CdP₄, with angles of 96 to 126°]. P1 has 2 P at 2.16 and 2.20 Å (110° apart) and 2 Cd at 2.57 and 2.58 Å. P2 has 2 P at 2.16 and 2.20 Å (110° apart) and 2 Cd at 2.51 and 2.56 Å. The shortest Cd–Cd distance is 3.95 Å.", "Formation energy: −0.036 eV per atom, from hcp Cd (space group P6_3/mmc) and black P (space group Cmce; measured enthalpies usually start from red P or else from white P, which lies higher).", "Magnetism: no moments survive from a start with parallel spins.", "Band gap (revPBE+D3): 1.47 eV, indirect, from a point near k = (0.27, 0.27, 0) to Γ. The least direct gap is 1.64 eV, at Γ. Here k is in the reciprocal axes of the conventional cell."]}, "run_times": {"this_calculation": ["revPBE+D3 single point, 2 runs (24 atoms): 21 s (72 k-points) and 30 s (18 k-points, spin-polarised) on 4 vCPUs (AMD EPYC).", "revPBE+D3 relaxation (24 atoms, 18 k-points, 5 steps): 50 s on 4 vCPUs (AMD EPYC).", "revPBE+D3 single point with band energies, 2 runs (24 atoms, 18 k-points): 28 s (bands at 10 k-points) and 42 s (bands at 25 k-points) on 4 vCPUs (AMD EPYC).", "s-dftd3, D3 dispersion energies at several volumes (24 atoms): 1 s on 4 vCPUs (AMD EPYC).", "Together these used 11 vCPU-minutes."]}}